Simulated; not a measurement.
{"formula": "Y2MgPd4Ga3", "space_group": "P-4m2", "property": "electric field gradients and quadrupole couplings", "method": {"name": "r²SCAN", "program": "our DFT code", "known_error": "In our tests on 74 crystals, 83 quadrupole couplings of various elements lay typically 10% from the measured ones, and within 25% four times in five, though small ones can be far off."}, "notes": ["The gradients are for atoms at rest. Vzz is the tensor's principal value of largest size. A coupling is the size of eQVzz/h, for the isotope's tabulated quadrupole moment Q (Stone, IAEA, INDC(NDS)-0833, 2021). A site's number counts its element's sites in the structure's order."], "caution": "Some of these results are doubtful; see the notes after them.", "values": {"sites": {"Y": {"Vzz_1e21_V_per_m2": 3.66, "asymmetry": 0.28}, "Mg": {"Vzz_1e21_V_per_m2": -0.77, "asymmetry": 0.0, "isotope": "25Mg", "quadrupole_coupling_size_MHz": 3.72, "highest_NQR_line_MHz": 1.11}, "Pd1": {"Vzz_1e21_V_per_m2": 0.63, "asymmetry": 0.0, "isotope": "105Pd", "quadrupole_coupling_size_MHz": 10.0, "highest_NQR_line_MHz": 3.01}, "Pd2": {"Vzz_1e21_V_per_m2": 0.98, "asymmetry": 0.0, "isotope": "105Pd", "quadrupole_coupling_size_MHz": 15.7, "highest_NQR_line_MHz": 4.7}, "Pd3": {"Vzz_1e21_V_per_m2": 6.12, "asymmetry": 0.68, "isotope": "105Pd", "quadrupole_coupling_size_MHz": 97.7, "highest_NQR_line_MHz": 27.3}, "Ga1": {"Vzz_1e21_V_per_m2": -3.15, "asymmetry": 0.0, "Vzz_axis": "along c", "isotope": "69Ga", "quadrupole_coupling_size_MHz": 13.0, "highest_NQR_line_MHz": 6.51}, "Ga2": {"Vzz_1e21_V_per_m2": -4.6, "asymmetry": 0.1, "Vzz_axis": "along c (towards a neighbouring Pd)", "isotope": "69Ga", "quadrupole_coupling_size_MHz": 19.0, "highest_NQR_line_MHz": 9.52}}}, "structure": {"cell": {"a": 4.048, "c": 11.338}, "sites": [["Y", "2g", 0, 0.5, 0.2554], ["Mg", "1a", 0, 0, 0], ["Pd", "1c", 0.5, 0.5, 0.5], ["Pd", "1d", 0, 0, 0.5], ["Pd", "2g", 0, 0.5, 0.8506], ["Ga", "1b", 0.5, 0.5, 0], ["Ga", "2g", 0, 0.5, 0.6316]], "relaxed_in": "r²SCAN", "starting_structure": "a calculated one from the Alexandria database"}, "ground_state": {"method": "r²SCAN", "program": "our DFT code", "energy_above_hull_meV_per_atom": 48, "magnetic_order": "none"}, "notes_on_the_results": {"notes": ["By Löwdin's projections, Ga1's p orbital along the axis of Vzz holds 0.95 electrons, and the two across it 0.90 each on average; Ga2's p orbital along the axis of Vzz holds 0.86 electrons, and the two across it 0.80 each on average. These counts move charge from anions to cations, so they compare only between sites with like neighbours, and to about 0.03 electron. In our tests an imbalance of under 0.2 electron followed the gradient poorly.", "The gradient at Pd1, Pd2 and Pd3 is what is left of large parts that cancel. In our repeats of gradients over 0.3 × 10²¹ V/m² that passed our other checks, our DFT code's and VASP's sizes differed by over a quarter at 3 of 36 sites of Pd and 12 of 55 of Pt.", "At Y, Mg, Pd1, Pd2 and Pd3, a coarser mesh of k-points may change the gradient by up to a quarter, or by 0.04 × 10²¹ V/m² where it is small."]}, "run_times": {"this_property": ["Our DFT code, r²SCAN single point with electric field gradients (10 atoms, 1,960 k-points): 22 s on 16 vCPUs (AMD EPYC).", "Our DFT code, r²SCAN single point with electric field gradients (10 atoms, 968 k-points): 49 s on 4 vCPUs (AMD EPYC).", "Our DFT code, r²SCAN single point (10 atoms, 432 k-points): 37 s on 4 vCPUs (AMD EPYC).", "Together these used 12 vCPU-minutes."]}}